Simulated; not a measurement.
{"formula": "Ba2LaSbO6", "space_group": "C2/m", "property": "effective masses", "method": {"name": "r²SCAN without spin–orbit coupling or phonons, as the bare bands' conductivity masses, averaged over each edge's carriers at 300 K", "program": "The DFT code and BoltzTraP2 26.3.1", "known_error": "We have no test on bands as narrow as its holes', whose masses depend strongly on the functional, and whose real carriers often hop as small polarons, while in our tests the electrons' masses of 12 semiconductors were 8% off HSE06's."}, "notes": ["A carrier's mass is the harmonic mean over directions.", "The distance to the next band is the least at one k-point, among the states within 0.1 eV of the edge.", "Coordinates of k are in the reciprocal axes of the conventional cell.", "The remaining notes are on the crystal's structure and ground state.", "The gap in r²SCAN is typically 20 to 30% too narrow, by our tests."], "structure": {"cell": {"a": 10.554, "b": 6.095, "c": 6.152, "beta": 125.24}, "sites": [["Ba", "4i", 0.2481, 0, 0.7441], ["La", "2a", 0, 0, 0], ["Sb", "2d", 0, 0.5, 0.5], ["O", "4i", 0.2721, 0, 0.2139], ["O", "8j", 0.0312, 0.2689, 0.3045]], "relaxed_in": "r²SCAN", "starting_structure": "a calculated one from the Materials Project"}, "values": {"electron_mass_mₑ": 0.67, "electron_masses_by_direction_mₑ": {"at 17° from a": 0.58, "at 17° from the normal to the ab plane": 0.71, "along b": 0.73}, "electron_density_of_states_mass_mₑ": 0.65, "effective_density_of_conduction_states_at_300_K_per_cm3": 1.3e+19, "conduction_bottom_at": "zone-boundary point k = (1, 0, 0)", "distance_to_the_next_conduction_band_eV": 1.11, "hole_mass_mₑ": 4.8, "hole_masses_by_direction_mₑ": {"at 11° from the normal to the ab plane": 4.4, "at 11° from a": 4.7, "along b": 5.4}, "hole_density_of_states_mass_mₑ": 12, "effective_density_of_valence_states_at_300_K_per_cm3": 1e+21, "valence_top_at": "zone-boundary point k = (0.5, 0.5, −0.5)", "distance_to_the_next_valence_band_eV": 0.03}, "ground_state": {"method": "r²SCAN", "program": "dft", "energy_above_hull_meV_per_atom": 0, "magnetic_order": "none"}, "notes_on_the_results": {"notes": ["The remaining notes are on the crystal's structure and ground state.", "The crystal's relaxation began in space group P2_1/c with 20 atoms in the primitive cell, and ended within 0.03 Å of the higher symmetry of space group C2/m."]}, "run_times": {"this_property": ["r²SCAN single point with band energies (10 atoms, 60 k-points, bands at 100 k-points): 14 s on 4 vCPUs (AMD EPYC).", "r²SCAN single point with band energies, 4 runs (10 atoms, 60 k-points): from 10 s (bands at 291 k-points) to 14 s (bands at 320 k-points) on 16 vCPUs (AMD EPYC), summing to 47 s.", "BoltzTraP2, band interpolation and Boltzmann transport (10 atoms, 6 bands, 618 irreducible k-points): 10 s on 4 vCPUs (AMD EPYC).", "Together these used 14 vCPU-minutes."]}}